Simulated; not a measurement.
{"formula": "PdTe2", "space_group": "Pnma", "property": "band gap", "method": {"name": "HSE06, without phonons or spin–orbit coupling, but for the values that name the coupling", "program": "dft", "known_error": "In our tests HSE06 closed several narrow gaps, of up to 0.3 eV, and an optical one of 0.75 eV. A zero can also be false where the real crystal has a lower symmetry."}, "notes": ["The calculation keeps the crystal's symmetry, so it could miss a gap that needs orbitals or charges to order, or atoms to pair."], "values": {"band_gap_eV": 0.0, "band_gap_with_spin_orbit_eV": 0.0}, "measured": ["Measured on Te2Pd (P-3m1): band gap 0 eV (a metal, no gap).", "Measured on PdTe2 (C6, P-3m1): band gap 0 eV (a metal, no gap)."], "structure": {"cell": {"a": 14.05, "b": 4.065, "c": 5.226}, "sites": [["Pd", "4c", 0.1285, 0.25, 0.0092], ["Te", "4c", 0.3072, 0.25, 0.7951], ["Te", "4c", 0.4511, 0.25, 0.2403]], "relaxed_in": "r²SCAN+rVV10", "starting_structure": "a calculated one from the Alexandria database"}, "ground_state": {"method": "r²SCAN+rVV10", "program": "dft", "energy_above_hull_meV_per_atom": 21, "band_gap_eV": 0.0, "band_gap_with_spin_orbit_eV": 0.0, "magnetic_order": "none"}, "notes_on_the_results": {"notes": ["When HSE06 is made self-consistent with spin–orbit coupling, there is still no gap.", "The remaining notes are on the crystal's structure and ground state.", "The crystal lies 21 meV per atom above another structure of this formula, a measured one (COD 2004955) in space group P-3m1."]}, "run_times": {"this_property": ["HSE06 single point with band energies (12 atoms, 64 k-points, bands at 9 k-points): 53 s on 16 vCPUs (AMD EPYC).", "HSE06 single point (12 atoms, 64 k-points): 32 s on 16 vCPUs (AMD EPYC).", "r²SCAN+SOC single point with band energies (12 atoms, 100 k-points, with a search for the band edges over many further k-points): 57 s on 16 vCPUs (AMD EPYC).", "HSE06+SOC single point with band energies (12 atoms, 64 k-points, bands at 4 k-points): 8.1 min on 16 vCPUs (AMD EPYC).", "r²SCAN single point, 2 runs (12 atoms): 13 s (40 k-points) and 32 s (288 k-points) on 4 vCPUs (AMD EPYC).", "r²SCAN single point with band energies (12 atoms, 140 k-points, bands at 154 k-points): 13 s on 16 vCPUs (AMD EPYC).", "Together these used 2.9 vCPU-hours."]}}